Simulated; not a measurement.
{"formula": "HoP", "space_group": "Fm-3m", "property": "Seebeck coefficient against doping and temperature", "of": {"carriers": "holes"}, "method": {"name": "Boltzmann equation at a constant relaxation time, on r²SCAN's bands with spin–orbit coupling", "program": "VASP 6.6.1 and BoltzTraP2 26.3.1", "known_error": "In our tests on six undoped semimetals at 300 K, it had the wrong sign in four, and missed the measured coefficients by 9 to 177 μV/K. In later tests with our DFT code on ScAs and WSi₂, whose bands overlap by over 1 eV, it had the right signs, and missed their small coefficients by up to 7 μV/K. Our only test on a doped crystal whose bands overlap by over 0.1 eV in r²SCAN was Cu₃SbSe₄, which is really a semiconductor, and there it missed measured coefficients by up to 340 μV/K."}, "notes": ["The bands are VASP's, with its own PAW files, since our DFT code can't give spin–orbit coupling with the PAW files that we made to hold 4f in the core. So their gap without the coupling can differ from the ground state's.", "BoltzTraP2 interpolated the bands from 579 k-points that symmetry leaves distinct, and misses further points near the edges by about 1 meV.", "Each mass is that of one parabolic band with as many holes and the same conductivity or Seebeck coefficient. Those are of the holes alone, and count the undoped crystal's own among them.", "While one sign of carrier conducts, the coefficient depends on how the relaxation time changes with energy, and not on its length. The second set of values has scattering in proportion to the density of states, which in doped crystals missed measurements by more, nearly always falling short, and sometimes had the wrong sign. Among undoped semimetals it had the measured sign in CoSi, NbP, NbAs, TaAs and ScAs, but on r²SCAN's bands not in Fe₂VAl.", "Doping only moves the Fermi level in the static crystal's bands, which is crude at 10²¹ per cm³. Phonon drag and polarons are left out, and whether the crystal can be so doped or so heated isn't calculated.", "The remaining notes are on the crystal's structure and ground state.", "Ho is calculated as trivalent, with its 4f electrons held in the core, so their moment and levels are left out. Its PAW file is pslibrary's, regenerated with an added f projector that was set by agreement with VASP."], "caution": "Some of these results are doubtful; see the notes after them.", "structure": {"cell": {"a": 5.634}, "sites": [["Ho", "4a", 0, 0, 0], ["P", "4b", 0.5, 0.5, 0.5]], "relaxed_in": "r²SCAN", "starting_structure": "a measured one from the Crystallography Open Database"}, "values": {"net_doping_per_cm3": [1e+18, 1e+19, 1e+20, 1e+21], "seebeck_coefficient_microvolt_per_K": {"300 K": [-4, -4, -3, 10], "600 K": [-9, -9, -6, 19], "900 K": [-13, -12, -9, 28]}, "seebeck_coefficient_with_scattering_by_density_of_states_microvolt_per_K": {"300 K": [-5, -5, -4, 2], "600 K": [-10, -10, -8, 2], "900 K": [-15, -14, -13, -1]}, "conductivity_over_relaxation_time_1e18_per_ohm_m_s": {"300 K": [79, 79, 78, 86], "600 K": [81, 81, 80, 88], "900 K": [84, 84, 83, 92]}, "undoped_seebeck_coefficient_microvolt_per_K": {"300 K": -4, "600 K": -9, "900 K": -13}, "undoped_seebeck_coefficient_with_scattering_by_density_of_states_microvolt_per_K": {"300 K": -5, "600 K": -10, "900 K": -15}, "undoped_conductivity_over_relaxation_time_1e18_per_ohm_m_s": {"300 K": 79, "600 K": 81, "900 K": 84}, "undoped_carriers_of_each_sign_per_cm3": {"300 K": 3.2e+20, "600 K": 3.4e+20, "900 K": 3.7e+20}, "fermi_level_below_the_valence_band_top_eV": {"300 K": [0.4, 0.4, 0.42, 0.67], "600 K": [0.4, 0.4, 0.42, 0.66], "900 K": [0.39, 0.4, 0.42, 0.66]}, "conductivity_mass_in_electron_masses": {"300 K": [0.29, 0.29, 0.29, 0.36], "600 K": [0.29, 0.29, 0.3, 0.37], "900 K": [0.31, 0.31, 0.31, 0.38]}, "seebeck_mass_in_electron_masses": {"300 K": [0.52, 0.52, 0.53, 0.64], "600 K": [0.53, 0.53, 0.54, 0.65], "900 K": [0.55, 0.55, 0.56, 0.68]}, "highest_power_factor_over_relaxation_time_1e10_W_per_m_K2_s": {"300 K": 0.79, "600 K": 3.3, "900 K": 7.1}, "doping_at_that_power_factor_per_cm3": {"300 K": 1e+21, "600 K": 1e+21, "900 K": 1e+21}, "seebeck_coefficient_at_that_power_factor_microvolt_per_K": {"300 K": 10, "600 K": 19, "900 K": 28}, "overlap_of_these_bands_eV": 0.74}, "ground_state": {"method": "r²SCAN", "program": "our DFT code", "energy_above_hull_meV_per_atom": 0, "magnetic_order_without_4f_moments": "none"}, "notes_on_the_results": {"notes": ["The undoped crystal's own electrons and holes change the coefficient by 10 μV/K or more up to 10²⁰ per cm³ at 300 K, up to 10²¹ at 600 K and up to 10²¹ at 900 K, and the second set's often at heavier doping and lower temperature too. Those values, of which some even have their sign reversed, hang on the overlap, and on giving electrons and holes the same relaxation time. r²SCAN can close a real gap. In our DFT code and without spin–orbit coupling, HSE06 gives these bands no gap.", "The bands have an overlap of 0.74 eV, against an overlap of 0.68 eV without spin–orbit coupling. A narrow gap or an overlap can change much with the method, and these results with it. The 4f electrons of Ho are held in the core. That leaves out their moments, which would scatter the carriers, and their levels, which may lie in the gap and trap them.", "Within 0.3 eV of their top, the valence bands have maxima at Γ (one valley, shared by 2 bands) and at Γ (one valley, 0.17 eV lower).", "If the real crystal has a gap, even HSE06 may leave it too narrow or closed, since the structure was relaxed without one, which can move the bonds that set it.", "The undoped values hang on the overlap, and the coefficient above all on the assumption that electrons and holes have the same relaxation time.", "The highest power factor is sought among the dopings of 10¹⁷ to 10²¹ per cm³ that give the coefficient the carriers' own sign, and leave the Fermi level within 0.5 eV of the overlap. At 300, 600 and 900 K it is still rising at one of those limits. At 300, 600 and 900 K its coefficient is under 100 μV/K in size, so the carriers' own conduction of heat would leave a poor thermoelectric."]}, "run_times": {"this_property": ["VASP, r²SCAN single point, 2 runs (2 atoms): 13 s (5×5×5 k-mesh, light settings) and 32 s (14×14×14 k-mesh) on 4 vCPUs (AMD EPYC).", "VASP, r²SCAN single point with band energies (2 atoms, 1,024 k-points, bands at 401 k-points): 71 s on 4 vCPUs (AMD EPYC).", "VASP, r²SCAN+SOC single point with band energies, 4 runs (2 atoms, 11×11×11 k-mesh): from 2.5 min (bands at 45 k-points) to 6.9 min (bands at 217 k-points) on 4 vCPUs (AMD EPYC), summing to 18 min.", "BoltzTraP2, band interpolation and Boltzmann transport (2 atoms, 4 bands, 579 irreducible k-points): 39 s on 4 vCPUs (AMD EPYC).", "BoltzTraP2, band interpolation and search for valleys (2 atoms, 4 bands, 579 irreducible k-points): 44 s on 4 vCPUs (AMD EPYC).", "Together these used 85 vCPU-minutes."]}}